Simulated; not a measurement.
{"material": "Au(111) on WB(110) (α-MoB structure)", "family": "metal films on borides", "design": {"metal": "Au(111)", "substrate": "WB(110)"}, "interface": "Au(111) on WB(110) (α-MoB structure)", "metal_structure": "fcc", "model": "A clean film on a clean face, at 0 K. It is strained to a common cell with at least six of its atoms to a layer, and never to a smaller one or a multiple of that, even where the two lattices match, so it usually meets the face at many different sites. The work of adhesion is the work to part them, or twice the metal's surface energy if that is less. The contact angle follows from it by the Young–Dupré equation.", "method": "r²SCAN+rVV10 with PAW at 450 eV, in the DFT code. The learned potential PET-MAD searched for the face's reconstruction and the film's placing, and DFT relaxed the lowest that it found, with the ceramic's lower half held and the film's outer layers rigid. There is no dipole correction. Each material's crystal and surface energy, and an insulator's band edges, were calculated once beforehand, and aren't among this design's timed runs.", "check_against_measurements": {"summary": "The work of adhesion was compared with published wetting, mostly read at second hand (Samsonov 1973, Passerone 2006 and 2007, and others). Nearly all is of liquid drops, whose works were divided by 0.78, the median ratio of the liquids' measured tensions to the calculated surface energies. On 18 pairs, changes were 1.21 J/m² off, against 1.36 for predicting none. All 18 were calculated to wet fully, though 13 were measured at over 90°, perhaps on oxidised faces. Each value is then twice the metal's surface energy, whatever the substrate. With one disputed pair, Cu on TiB₂, the method is no better than predicting no change. The height is unchecked. Those pairs are all on TiB₂, ZrB₂ and HfB₂, so the other borides are unchecked, as are films of Sb, Bi and compounds.", "properties": {"work of adhesion": {"bar": "missed, with an error in a change of 1.21 J/m² where at most 0.45 was allowed, and 55% of signs right where 80% were needed", "least_change_taken_as_resolved": "1.3 J/m²"}}}, "known_limit": "The work to part is the strained film's, while the metal's surface energy is the unstrained one. The contact angle, the cap on the work of adhesion and any interface energy therefore mix the two, and may be biased where the strain changes the film's area by over 5%, as it does in this cell. The size of that bias wasn't calculated.", "work_of_adhesion_J_per_m2": 2.45, "work_to_part_J_per_m2": 2.7, "work_to_part_before_sides_relax_J_per_m2": 3.01, "work_to_part_by_PET_MAD_J_per_m2": 2.01, "given_back_as_sides_relax_J_per_m2": {"film": 0.16, "ceramic": 0.15}, "contact_angle_degrees": 0, "metal_surface_energy_J_per_m2": 1.22, "ceramic_surface_energy_mean_of_both_faces_J_per_m2": 2.87, "first_layer_above_highest_ceramic_atom_angstrom": 1.82, "first_layer_to_nearest_ceramic_atom": {"Au–W": {"least_angstrom": 2.74, "mean_angstrom": 2.85, "film_atoms": 14, "film_atoms_near_the_least": 12, "near_means_within_angstrom": 0.35}, "Au–B": {"least_angstrom": 2.18, "mean_angstrom": 2.48, "film_atoms": 14, "film_atoms_near_the_least": 10, "near_means_within_angstrom": 0.35}}, "in_the_top_angstrom_of_a_cell_of_the_bare_face": "4 B and 2 W", "area_angstrom2": 111.8, "film_principal_strains": [0.0691, 0.0258], "angle_as_laid_between_film_shortest_in_plane_bond_and_face_shortest_repeat_degrees": 23.0, "k_mesh": [3, 3, 1], "crystals": ["WB is indexed in I41/amd, with a = 3.124 Å, c = 16.869 Å, as DFT relaxed it. It started from the Crystallography Open Database's entry 9008954, which PET-MAD relaxed first."], "structure_relaxed_by_PET_MAD": {"cell_angstrom": [[-6.481, -8.547, 0.0], [9.838, -4.273, 0.0], [0.0, 0.0, 27.632]], "elements": ["W", "W", "W", "W", "W", "W", "B", "B", "B", "B", "B", "B", "W", "W", "W", "W", "W", "W", "B", "B", "B", "B", "B", "B", "W", "W", "W", "W", "W", "W", "B", "B", "B", "B", "B", "B", "W", "W", "W", "W", "W", "W", "B", "B", "B", "B", "B", "B", "W", "W", "W", "W", "W", "W", "B", "B", "B", "B", "B", "B", "W", "W", "W", "W", "W", "W", "B", "B", "B", "B", "B", "B", "W", "W", "W", "W", "W", "W", "B", "B", "B", "B", "B", "B", "W", "W", "W", "W", "W", "W", "B", "B", "B", "B", "B", "B", "Au", "Au", "Au", "Au", "Au", "Au", "Au", "Au", "Au", "Au", "Au", "Au", "Au", "Au", "Au", "Au", "Au", "Au", "Au", "Au", "Au", "Au", "Au", "Au", "Au", "Au", "Au", "Au", "Au", "Au", "Au", "Au", "Au", "Au", "Au", "Au", "Au", "Au", "Au", "Au", "Au", "Au", "Au", "Au", "Au", "Au", "Au", "Au", "Au", "Au", "Au", "Au", "Au", "Au", "Au", "Au"], "positions_angstrom": [[3.903, -11.533, 5.686], [2.784, -7.26, 5.686], [1.665, -2.986, 5.686], [0.576, -5.558, 5.686], [-0.543, -1.284, 5.686], [1.695, -9.831, 5.686], [0.489, -7.843, 5.5], [-0.63, -3.57, 5.5], [8.089, -3.57, 5.5], [3.99, -9.248, 5.501], [2.871, -4.975, 5.501], [-4.729, -9.248, 5.501], [-3.293, -7.702, 6.635], [5.425, -7.702, 6.635], [4.306, -3.428, 6.635], [-2.068, -5.117, 6.636], [6.651, -5.117, 6.636], [-0.948, -9.39, 6.636], [-1.029, -7.15, 6.113], [-2.148, -2.877, 6.113], [6.571, -2.877, 6.113], [5.512, -9.94, 6.105], [4.392, -5.667, 6.105], [-3.207, -9.94, 6.105], [3.342, -9.415, 7.755], [2.223, -5.141, 7.755], [1.104, -0.868, 7.755], [1.133, -7.679, 7.755], [0.014, -3.406, 7.755], [2.252, -11.952, 7.755], [-0.125, -5.741, 7.761], [8.594, -5.741, 7.761], [0.994, -10.014, 7.761], [-5.237, -7.08, 7.761], [3.482, -7.08, 7.761], [2.363, -2.806, 7.761], [-3.826, -5.568, 8.805], [4.893, -5.568, 8.805], [-2.707, -9.842, 8.805], [-1.536, -7.252, 8.805], [7.183, -7.252, 8.805], [6.064, -2.978, 8.805], [-1.43, -4.941, 8.805], [7.288, -4.941, 8.805], [-0.311, -9.214, 8.805], [-3.932, -7.879, 8.805], [4.787, -7.879, 8.805], [3.668, -3.606, 8.805], [3.94, -11.538, 9.975], [2.816, -7.264, 9.959], [1.691, -2.987, 9.964], [0.539, -5.556, 9.96], [-0.583, -1.28, 9.973], [1.665, -9.832, 9.967], [0.44, -7.869, 9.977], [-0.689, -3.593, 9.972], [8.034, -3.597, 9.97], [4.044, -9.227, 9.974], [2.916, -4.949, 9.976], [-4.678, -9.22, 9.968], [-3.243, -7.688, 10.997], [5.476, -7.684, 10.97], [4.354, -3.415, 10.978], [-2.122, -5.135, 10.973], [6.599, -5.131, 10.993], [-0.995, -9.404, 10.981], [-0.847, -7.066, 11.018], [-1.978, -2.79, 11.025], [0.26, -11.344, 11.004], [5.333, -10.028, 11.028], [4.2, -5.752, 11.017], [3.094, -1.475, 11.001], [3.378, -9.386, 12.156], [2.244, -5.122, 12.167], [1.166, -0.862, 12.152], [1.108, -7.694, 12.166], [-0.023, -3.434, 12.149], [2.192, -11.956, 12.152], [-0.08, -5.724, 12.324], [8.641, -5.696, 12.361], [1.063, -9.974, 12.352], [-5.294, -7.122, 12.382], [3.433, -7.09, 12.318], [2.297, -2.841, 12.338], [-3.775, -5.545, 13.126], [4.909, -5.532, 13.111], [-2.666, -9.859, 13.091], [-1.553, -7.289, 13.114], [7.119, -7.268, 13.119], [6.027, -2.964, 13.098], [-1.45, -4.99, 13.157], [7.241, -4.962, 13.254], [-0.304, -9.24, 13.173], [-3.891, -7.858, 13.259], [4.8, -7.828, 13.15], [3.663, -3.578, 13.159], [6.428, -18.902, 15.186], [5.397, -21.575, 14.862], [11.291, -16.402, 15.038], [4.628, -16.85, 14.882], [3.574, -19.521, 15.225], [2.416, -22.201, 15.267], [7.622, -16.267, 15.26], [1.614, -17.289, 15.276], [0.321, -19.806, 15.44], [5.309, -13.593, 15.049], [9.695, -18.682, 15.455], [8.374, -21.145, 15.282], [-2.634, -19.398, 14.721], [2.871, -14.751, 14.656], [7.914, -17.999, 17.52], [6.737, -20.746, 17.492], [5.673, -23.526, 17.308], [5.93, -15.563, 17.391], [4.88, -18.319, 17.488], [3.83, -21.196, 17.5], [9.187, -15.376, 17.464], [3.046, -15.903, 17.368], [1.911, -18.782, 17.56], [0.728, -21.558, 17.519], [11.12, -17.726, 17.556], [0.083, -16.271, 17.551], [-1.305, -18.911, 17.471], [4.135, -13.129, 17.465], [9.372, -17.054, 19.764], [8.223, -19.801, 19.764], [7.074, -22.548, 19.764], [7.487, -14.612, 19.764], [6.338, -17.359, 19.764], [5.189, -20.106, 19.764], [4.04, -22.853, 19.764], [4.453, -14.917, 19.764], [3.304, -17.664, 19.764], [2.155, -20.411, 19.764], [2.568, -12.475, 19.764], [1.419, -15.222, 19.764], [0.27, -17.969, 19.764], [-0.878, -20.716, 19.764], [6.584, -19.088, 22.132], [5.435, -21.836, 22.132], [10.766, -16.036, 22.132], [4.699, -16.647, 22.132], [3.55, -19.394, 22.132], [2.401, -22.141, 22.132], [7.733, -16.341, 22.132], [1.665, -16.952, 22.132], [0.516, -19.699, 22.132], [5.848, -13.9, 22.132], [9.618, -18.783, 22.132], [8.469, -21.53, 22.132], [-2.518, -20.004, 22.132], [2.814, -14.205, 22.132]]}, "structure_relaxed_by_DFT": {"cell_angstrom": [[-6.481, -8.547, 0.0], [9.838, -4.273, 0.0], [0.0, 0.0, 27.632]], "elements": ["W", "W", "W", "W", "W", "W", "B", "B", "B", "B", "B", "B", "W", "W", "W", "W", "W", "W", "B", "B", "B", "B", "B", "B", "W", "W", "W", "W", "W", "W", "B", "B", "B", "B", "B", "B", "W", "W", "W", "W", "W", "W", "B", "B", "B", "B", "B", "B", "W", "W", "W", "W", "W", "W", "B", "B", "B", "B", "B", "B", "W", "W", "W", "W", "W", "W", "B", "B", "B", "B", "B", "B", "W", "W", "W", "W", "W", "W", "B", "B", "B", "B", "B", "B", "W", "W", "W", "W", "W", "W", "B", "B", "B", "B", "B", "B", "Au", "Au", "Au", "Au", "Au", "Au", "Au", "Au", "Au", "Au", "Au", "Au", "Au", "Au", "Au", "Au", "Au", "Au", "Au", "Au", "Au", "Au", "Au", "Au", "Au", "Au", "Au", "Au", "Au", "Au", "Au", "Au", "Au", "Au", "Au", "Au", "Au", "Au", "Au", "Au", "Au", "Au", "Au", "Au", "Au", "Au", "Au", "Au", "Au", "Au", "Au", "Au", "Au", "Au", "Au", "Au"], "positions_angstrom": [[3.903, -11.533, 5.686], [2.784, -7.26, 5.686], [1.665, -2.986, 5.686], [0.576, -5.558, 5.686], [-0.543, -1.284, 5.686], [1.695, -9.831, 5.686], [0.489, -7.843, 5.5], [-0.63, -3.57, 5.5], [8.089, -3.57, 5.5], [3.99, -9.248, 5.501], [2.871, -4.975, 5.501], [-4.729, -9.248, 5.501], [-3.293, -7.702, 6.635], [5.425, -7.702, 6.635], [4.306, -3.428, 6.635], [-2.068, -5.117, 6.636], [6.651, -5.117, 6.636], [-0.948, -9.39, 6.636], [-1.029, -7.15, 6.113], [-2.148, -2.877, 6.113], [6.571, -2.877, 6.113], [5.512, -9.94, 6.105], [4.392, -5.667, 6.105], [-3.207, -9.94, 6.105], [3.342, -9.415, 7.755], [2.223, -5.141, 7.755], [1.104, -0.868, 7.755], [1.133, -7.679, 7.755], [0.014, -3.406, 7.755], [2.252, -11.952, 7.755], [-0.125, -5.741, 7.761], [8.594, -5.741, 7.761], [0.994, -10.014, 7.761], [-5.237, -7.08, 7.761], [3.482, -7.08, 7.761], [2.363, -2.806, 7.761], [-3.826, -5.568, 8.805], [4.893, -5.568, 8.805], [-2.707, -9.842, 8.805], [-1.536, -7.252, 8.805], [7.183, -7.252, 8.805], [6.064, -2.978, 8.805], [-1.43, -4.941, 8.805], [7.288, -4.941, 8.805], [-0.311, -9.214, 8.805], [-3.932, -7.879, 8.805], [4.787, -7.879, 8.805], [3.668, -3.606, 8.805], [3.931, -11.542, 9.973], [2.807, -7.266, 9.957], [1.682, -2.99, 9.961], [0.546, -5.556, 9.956], [-0.571, -1.277, 9.97], [1.677, -9.831, 9.962], [0.444, -7.868, 9.968], [-0.685, -3.59, 9.966], [8.035, -3.594, 9.96], [4.042, -9.232, 9.97], [2.912, -4.954, 9.966], [-4.677, -9.224, 9.963], [-3.244, -7.694, 10.992], [5.481, -7.686, 10.956], [4.36, -3.425, 10.971], [-2.124, -5.134, 10.962], [6.603, -5.127, 10.985], [-1.002, -9.395, 10.976], [-0.865, -7.069, 10.991], [-1.996, -2.794, 10.997], [0.243, -11.342, 10.978], [5.357, -10.024, 11.0], [4.219, -5.753, 10.985], [3.113, -1.478, 10.978], [3.403, -9.375, 12.138], [2.261, -5.109, 12.139], [1.175, -0.849, 12.132], [1.094, -7.714, 12.143], [-0.045, -3.45, 12.132], [2.184, -11.968, 12.127], [-0.033, -5.722, 12.408], [8.662, -5.695, 12.407], [1.119, -9.971, 12.437], [-5.32, -7.132, 12.455], [3.386, -7.101, 12.406], [2.244, -2.85, 12.422], [-3.776, -5.55, 13.121], [4.908, -5.545, 13.08], [-2.665, -9.873, 13.075], [-1.549, -7.28, 13.098], [7.126, -7.27, 13.107], [6.032, -2.956, 13.075], [-1.447, -4.986, 13.159], [7.248, -4.957, 13.267], [-0.285, -9.24, 13.18], [-3.9, -7.876, 13.28], [4.803, -7.836, 13.153], [3.648, -3.586, 13.164], [6.408, -18.935, 15.121], [5.331, -21.628, 14.893], [11.302, -16.389, 15.0], [4.715, -16.737, 14.898], [3.609, -19.441, 15.157], [2.38, -22.187, 15.247], [7.652, -16.299, 15.241], [1.602, -17.32, 15.258], [0.28, -19.862, 15.381], [5.291, -13.669, 15.029], [9.685, -18.677, 15.397], [8.35, -21.145, 15.266], [-2.62, -19.379, 14.774], [2.823, -14.774, 14.708], [7.916, -18.027, 17.432], [6.707, -20.719, 17.42], [5.668, -23.497, 17.259], [5.931, -15.521, 17.313], [4.88, -18.249, 17.406], [3.84, -21.163, 17.41], [9.239, -15.397, 17.366], [3.047, -15.889, 17.325], [1.934, -18.835, 17.458], [0.72, -21.563, 17.436], [11.14, -17.737, 17.463], [0.106, -16.266, 17.466], [-1.286, -18.878, 17.394], [4.114, -13.056, 17.378], [9.376, -17.05, 19.637], [8.227, -19.797, 19.637], [7.078, -22.544, 19.637], [7.491, -14.608, 19.637], [6.342, -17.355, 19.637], [5.193, -20.102, 19.637], [4.044, -22.849, 19.637], [4.457, -14.913, 19.637], [3.308, -17.66, 19.637], [2.159, -20.408, 19.637], [2.572, -12.471, 19.637], [1.423, -15.218, 19.637], [0.274, -17.966, 19.637], [-0.875, -20.713, 19.637], [6.588, -19.085, 22.004], [5.439, -21.832, 22.004], [10.77, -16.032, 22.004], [4.702, -16.643, 22.004], [3.554, -19.39, 22.004], [2.405, -22.137, 22.004], [7.736, -16.338, 22.004], [1.669, -16.948, 22.004], [0.52, -19.695, 22.004], [5.852, -13.896, 22.004], [9.622, -18.78, 22.004], [8.473, -21.527, 22.004], [-2.514, -20.0, 22.004], [2.818, -14.201, 22.004]]}, "work_of_adhesion_is_capped": "The calculated work to part is larger than the metal's own work of cohesion, so the work of adhesion is the latter. The work to part is the interface's, and a margin of under about 0.1 J/m² doesn't settle which would break first.", "run_times": ["search of a film's placings with PET-MAD (152 atoms): 153 s on 16 vCPUs (AMD EPYC).", "r²SCAN+rVV10 relaxation of a slab, 5 runs (56 to 152 atoms): 151 to 878 s each on 16 vCPUs (AMD EPYC)."]}